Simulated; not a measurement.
{"material": "HfO2 with Sc on 6.25% of the cation sites and compensating vacancies on 1.56% of the O sites, as a (111) film at -3% biaxial strain", "wanted": "its permittivity, stiffness and piezoelectric constants", "series": ["Fluorite oxides with 2 Sc on cation sites and 1 anion vacancy, in a cell of 32 formula units, as a (111) film at -3% strain: the host changes", "HfO2 with 2 X on cation sites and 1 anion vacancy, in a cell of 32 formula units, as a (111) film at -3% strain: the element X changes", "HfO2 with 2 Sc on cation sites and 1 anion vacancy, in a cell of 32 formula units, as a (111) film: the strain changes"], "method": "Plane-wave PAW DFT in our DFT code, at 0 K, in a neutral periodic cell of 32 formula units, Hf30Sc2O63, with a smooth cutoff centred at 570 eV (510 in HSE06). Structures were searched with the learned potential PET-MAD, and relaxed on the forces of r²SCAN+rVV10. The cations are in one fixed quasi-random arrangement. Vacancies and guest anions are on the lowest sites that a search of each stress-free phase found. The search for the tetragonal phase leans against forms in which Hf and Zr lose their eighth bond, so such a form can lie lower. The film is a bulk cell with no surfaces, whose plane is held at this strain from the same composition's stress-free polar phase (positive is tensile). It can stretch and shear out of that plane. The other phases are clamped to that plane, each in the lowest of the orientations that fit it best. One that wasn't found may last in an orientation that fits less well. Values in r²SCAN, PBEsol and LDA are each relaxed again in that functional, on its own lattice. Gaps are between the last filled and the first empty level on four k-points that include Γ, after a search for lower electronic states, and HSE06's are on the r²SCAN+rVV10 structures. Optical permittivities and Born charges are by perturbation theory, on k-points that our DFT code refines. The ions' harmonic response, the stiffness and the Berry phases are by finite differences on the k-point (¼, ¼, ¼).", "definitions": "Permittivities are relative and at fixed strain, stiffnesses are at fixed field, and piezoelectric constants are the proper ones. All are those of one domain, with no part from moving walls, hopping defects or a change of phase. Axes 1, 2 and 3 are x, y and z, which lie along or near each cell's a, b and c. In the polar phase a is the long axis, and c points along the polarisation as counted from the fluorite structure. The tetragonal phase has a cell like the fluorite's, and its fourfold axis is that of its largest shift, which is usually a. d33f is along the normal of the film, with the plane across it clamped. A mean is a third of the trace. Stiffnesses are the slopes of the stress in the strained state, and C13 is that of σ3. The effective polar frequency is that at which one vibration with all the Born charges' strength would give the ions' part of the permittivity. The shifts are means along axis 3, for a field or a strain along it, and linearity is tested only there. Coordinations are Hoppe's effective ones.", "known_errors": ["Mean errors of r²SCAN+rVV10 against measurements at room temperature, with marks that were set beforehand: monoclinic and polar fluorites' static permittivity, 17% on 4 values (mark 25%); bulk yttria-stabilised zirconia's static permittivity, 21% on 4 values (mark 20%) and 44% on 1 change with doping, which misses; doped tetragonal and cubic films' static permittivity, 41% on 6 values (mark 25%), which misses; yttria-stabilised zirconia's optical permittivity, 9% on 1 value (mark 10%).", "For HfO2 and its alloys alone, the sizes were off by these amounts: static permittivity −31 to +145% (8 values).", "For ZrO2 and its alloys alone, the sizes were off by these amounts: static permittivity −11 to +27% (6 values); optical permittivity +9% (1 value).", "Laboratories differ by up to about half on these permittivities. Stiffnesses, piezoelectric constants, strained films and uncompensated vacancies weren't checked against measurements.", "Against denser k-meshes, in one or two doped cells, the semilocal permittivities, stiffnesses and e33 moved by 0.2% at most, and the shears' e by under 2%, but the one k-point splits tetragonal HfO2's two equal principal values by up to 6%.", "In 16 polar cells VASP, along our DFT code's patterns of shifts, differed on average by 2.9% in the ions' part of ε33, 3.7% in e33 and 0.6% in C33.", "In 3 doped hafnias, the standard deviation between two or three quasi-random arrangements was 0 to 2% in the monoclinic phase's mean static permittivity, 1 to 5% in the polar one's, 18 to 39% in the tetragonal one's and 7 to 43% in e33.", "In 5 doped zirconias, the standard deviation between two or three quasi-random arrangements was 0 to 1% in the monoclinic phase's mean static permittivity, 1 to 10% in the polar one's, 2 to 7% in the tetragonal one's and 3 to 32% in e33."], "doubts": ["Some of these results are doubtful; see the notes after them."], "phases": {"polar orthorhombic (Pca2₁)": {"mean_static_permittivity": {"r²SCAN+rVV10": 19.7, "r²SCAN": 20.2, "PBEsol": 20.9, "LDA": 20.1}, "static_permittivity_normal_to_the_film": {"r²SCAN+rVV10": 21.1, "r²SCAN": 21.7, "PBEsol": 22.4, "LDA": 21.3}, "static_permittivity_11_22_33": {"r²SCAN+rVV10": [17.4, 20.3, 21.4], "r²SCAN": [17.8, 21.0, 21.7], "PBEsol": [18.5, 22.0, 22.3], "LDA": [17.7, 21.1, 21.4]}, "mean_optical_permittivity": {"r²SCAN+rVV10": 4.72, "r²SCAN": 4.7, "PBEsol": 5.12, "LDA": 5.15}, "e33_C_per_m2": {"r²SCAN+rVV10": -1.83, "r²SCAN": -1.58, "PBEsol": -1.75, "LDA": -2.02}, "e31_C_per_m2": {"r²SCAN+rVV10": -0.81, "r²SCAN": -0.93, "PBEsol": -0.79, "LDA": -0.63}, "e32_C_per_m2": {"r²SCAN+rVV10": -1.53, "r²SCAN": -1.48, "PBEsol": -1.48, "LDA": -1.51}, "e15_C_per_m2": {"r²SCAN+rVV10": -0.06, "r²SCAN": -0.09, "PBEsol": -0.06, "LDA": -0.01}, "e24_C_per_m2": {"r²SCAN+rVV10": 0.71, "r²SCAN": 0.72, "PBEsol": 0.75, "LDA": 0.78}, "d33f_pm_per_V": {"r²SCAN+rVV10": -2.91, "r²SCAN": -3.09, "PBEsol": -2.94, "LDA": -2.62}, "C11_C22_C33_GPa": {"r²SCAN+rVV10": [457, 427, 414], "r²SCAN": [443, 427, 422], "PBEsol": [435, 407, 397], "LDA": [466, 426, 405]}, "C23_C13_C12_GPa": {"r²SCAN+rVV10": [150, 156, 200], "r²SCAN": [150, 149, 190], "PBEsol": [146, 152, 192], "LDA": [155, 169, 213]}, "C44_C55_C66_GPa": {"r²SCAN+rVV10": [94, 101, 140], "r²SCAN": [92, 96, 135], "PBEsol": [87, 94, 131], "LDA": [91, 102, 141]}, "gap_eV": {"r²SCAN+rVV10": 3.82, "r²SCAN": 3.92, "PBEsol": 3.43, "LDA": 3.36, "HSE06": 4.97}, "lattice_constants_A": {"r²SCAN+rVV10": [5.153, 4.963, 5.017], "r²SCAN": [5.167, 4.975, 5.034], "PBEsol": [5.151, 4.963, 5.017], "LDA": [5.105, 4.922, 4.972]}, "what_explains_them_in_r²SCAN+rVV10": {"angles_deg": [87.6, 87.8, 88.0], "volume_per_cation_site_A3": 32.01, "density_g_per_cm3": 10.46, "by_element": {"Sc": {"coordination": 6.3, "bond_A": 2.112, "bader_charge_e": 2.1, "mean_born_charge_e": 3.91, "shift_against_O_pm_per_MV_per_cm": 0.77, "shift_against_O_pm_per_percent_of_strain": -1.43}, "Hf": {"coordination": 6.7, "bond_A": 2.106, "bader_charge_e": 2.72, "mean_born_charge_e": 5.18, "shift_against_O_pm_per_MV_per_cm": 0.67, "shift_against_O_pm_per_percent_of_strain": -1.23}, "O": {"coordination": 3.4, "bond_A": 2.105, "bader_charge_e": -1.36, "mean_born_charge_e": -2.59}}, "mean_stress_in_the_plane_GPa": -13.5, "anions'_mean_polar_shift_A": 0.288, "vacancies'_and_guest_anions'_sites": [{"what": "anion vacancy", "bonded_sites": ["Hf", "Hf", "Sc"], "nearest_dopant_A": 2.0}], "effective_polar_frequency_per_cm": 328, "ions'_part_of_the_permittivity_33": {"linear": 16.7, "between fields of ±1 MV/cm": 16.7}, "with_the_ions_clamped": {"e33_C_per_m2": 0.6, "C33_GPa": 485}, "ions'_part_of_e33_C_per_m2": {"linear": -2.43, "between strains of ±0.5%": -2.43}}}, "tetragonal (P4₂/nmc)": {"orientation": "It has its fourfold axis at about 55° to the film's normal.", "mean_static_permittivity": {"r²SCAN+rVV10": 20.5, "r²SCAN": 20.7, "PBEsol": 21.2, "LDA": 20.7}, "static_permittivity_normal_to_the_film": {"r²SCAN+rVV10": 18.0, "r²SCAN": 17.4, "PBEsol": 18.1, "LDA": 18.7}, "static_permittivity's_principal_values": {"r²SCAN+rVV10": [15.9, 20.8, 24.8], "r²SCAN": [15.9, 20.1, 26.0], "PBEsol": [16.6, 20.7, 26.2], "LDA": [16.4, 21.4, 24.3]}, "mean_optical_permittivity": {"r²SCAN+rVV10": 4.59, "r²SCAN": 4.56, "PBEsol": 4.96, "LDA": 4.99}, "gap_eV": {"r²SCAN+rVV10": 4.35, "r²SCAN": 4.38, "PBEsol": 3.86, "LDA": 3.87, "HSE06": 5.52}, "lattice_constants_A": {"r²SCAN+rVV10": [5.237, 5.1, 5.102], "r²SCAN": [5.261, 5.114, 5.117], "PBEsol": [5.237, 5.104, 5.107], "LDA": [5.177, 5.06, 5.061]}, "share_of_Hf_and_Zr_with_eight_bonds_of_those_that_vacancies_allow": {"r²SCAN+rVV10": 0.0, "r²SCAN": 0.0, "PBEsol": 0.0, "LDA": 0.0}, "what_explains_them_in_r²SCAN+rVV10": {"angles_deg": [85.3, 86.0, 85.7], "volume_per_cation_site_A3": 33.78, "density_g_per_cm3": 9.912, "by_element": {"Sc": {"coordination": 6.1, "bond_A": 2.157, "bader_charge_e": 2.13, "mean_born_charge_e": 3.93, "shift_against_O_pm_per_MV_per_cm": 0.81}, "Hf": {"coordination": 6.4, "bond_A": 2.121, "bader_charge_e": 2.72, "mean_born_charge_e": 5.04, "shift_against_O_pm_per_MV_per_cm": 0.74}, "O": {"coordination": 3.3, "bond_A": 2.125, "bader_charge_e": -1.36, "mean_born_charge_e": -2.53}}, "mean_stress_in_the_plane_GPa": 1.9, "anions'_mean_tetragonal_shift_along_a_b_c_A": [0.33, 0.0, 0.01], "vacancies'_and_guest_anions'_sites": [{"what": "anion vacancy", "bonded_sites": ["Hf", "Hf", "Sc"], "nearest_dopant_A": 2.0}], "effective_polar_frequency_per_cm": 302, "ions'_part_of_the_permittivity_33": {"linear": 18.0, "between fields of ±1 MV/cm": 18.1}}}, "monoclinic (P2₁/c)": {"orientation": "It has its long axis (when stress-free) at about 55° to the film's normal, its twofold axis at about 55° to the film's normal and the normal within its acute angle.", "mean_static_permittivity": {"r²SCAN+rVV10": 19.3, "r²SCAN": 19.1, "PBEsol": 19.8}, "static_permittivity_normal_to_the_film": {"r²SCAN+rVV10": 18.5, "r²SCAN": 18.5, "PBEsol": 19.1}, "static_permittivity's_principal_values": {"r²SCAN+rVV10": [15.1, 18.7, 24.0], "r²SCAN": [14.8, 18.9, 23.6], "PBEsol": [15.7, 19.3, 24.4]}, "mean_optical_permittivity": {"r²SCAN+rVV10": 4.55, "r²SCAN": 4.52, "PBEsol": 4.92}, "gap_eV": {"r²SCAN+rVV10": 4.21, "r²SCAN": 4.31, "PBEsol": 3.84, "HSE06": 5.42}, "lattice_constants_A": {"r²SCAN+rVV10": [5.012, 5.299, 5.134], "r²SCAN": [5.024, 5.323, 5.152], "PBEsol": [5.013, 5.304, 5.137]}, "no_value": {"LDA": "It relaxed to a structure nearer to the tetragonal phase. It ended 0.34 Å rms from the pure tetragonal phase, with 0 atoms over 0.7 Å from its sites, and 38% of the way to the monoclinic phase."}, "what_explains_them_in_r²SCAN+rVV10": {"angles_deg": [82.9, 88.0, 85.9], "volume_per_cation_site_A3": 33.73, "density_g_per_cm3": 9.927, "by_element": {"Sc": {"coordination": 5.7, "bond_A": 2.094, "bader_charge_e": 2.1, "mean_born_charge_e": 3.86, "shift_against_O_pm_per_MV_per_cm": 0.71}, "Hf": {"coordination": 6.4, "bond_A": 2.106, "bader_charge_e": 2.72, "mean_born_charge_e": 5.13, "shift_against_O_pm_per_MV_per_cm": 0.77}, "O": {"coordination": 3.3, "bond_A": 2.109, "bader_charge_e": -1.36, "mean_born_charge_e": -2.56}}, "mean_stress_in_the_plane_GPa": -5.5, "vacancies'_and_guest_anions'_sites": [{"what": "anion vacancy", "bonded_sites": ["Hf", "Hf", "Sc"], "nearest_dopant_A": 2.1}], "effective_polar_frequency_per_cm": 321, "ions'_part_of_the_permittivity_33": {"linear": 19.0, "between fields of ±1 MV/cm": 19.0}}}}, "changes": {"from": "HfO2 with Sc on 6.25% of the cation sites and compensating vacancies on 1.56% of the O sites, as a (111) film at 0% biaxial strain", "the polar phase's static permittivity normal to the film": {"r²SCAN+rVV10": 0.5, "r²SCAN": 0.5, "PBEsol": 0.5, "LDA": 0.5, "methods_agree_on_the_sign": "yes"}, "the polar phase's e33, in C/m²": {"r²SCAN+rVV10": -0.65, "r²SCAN": -0.51, "PBEsol": -0.62, "LDA": -0.76, "methods_agree_on_the_sign": "yes"}, "the polar phase's d33 with its plane clamped, in pm/V": {"r²SCAN+rVV10": -1.56, "r²SCAN": -1.62, "PBEsol": -1.65, "LDA": -1.57, "methods_agree_on_the_sign": "yes"}, "the tetragonal phase's static permittivity normal to the film, with its fourfold axis at about 55° to the film's normal": {"r²SCAN+rVV10": -8.9, "r²SCAN": -10.7, "PBEsol": -9.2, "LDA": -7.0, "methods_agree_on_the_sign": "yes", "note": "In at least one method the other case's tetragonal cell is far from its pure phase."}, "the monoclinic phase's static permittivity normal to the film, with its long axis (when stress-free) at about 55° to the film's normal, its twofold axis at about 55° to the film's normal and the normal within its acute angle": {"r²SCAN+rVV10": -2.4, "r²SCAN": -2.6, "PBEsol": -2.4, "methods_agree_on_the_sign": "yes", "note": "In at least one method the other case's monoclinic cell is far from its pure phase."}}, "r²SCAN+rVV10_structure_of_the_polar_phase": {"cell_A": [[10.302, 0.186, 0.224], [0.167, 9.922, 0.224], [0.167, 0.186, 10.031]], "fractional_positions": {"Sc": "0.9861 0.9965 0.9980; 0.7724 0.4714 0.7406", "Hf": "0.9838 0.9923 0.5023; 0.0146 0.7578 0.7562; 0.0178 0.7601 0.2523; 0.9814 0.4927 0.9976; 0.9836 0.4934 0.4993; 0.0170 0.2551 0.7524; 0.0182 0.2582 0.2503; 0.7666 0.9856 0.7507; 0.7689 0.9927 0.2511; 0.7434 0.7682 0.0179; 0.7342 0.7590 0.4991; 0.7659 0.4885 0.2510; 0.7348 0.2596 0.0013; 0.7332 0.2580 0.4988; 0.4869 0.9931 0.9937; 0.4847 0.9962 0.4963; 0.5026 0.7640 0.7425; 0.5156 0.7593 0.2500; 0.4873 0.4926 0.0011; 0.4857 0.4905 0.5004; 0.5182 0.2590 0.7528; 0.5160 0.2586 0.2507; 0.2600 0.9908 0.7491; 0.2655 0.9889 0.2462; 0.2300 0.7612 0.0007; 0.2298 0.7591 0.4994; 0.2660 0.4866 0.7492; 0.2656 0.4893 0.2488; 0.2316 0.2610 0.0025; 0.2325 0.2601 0.4994", "O": "0.8679 0.8526 0.8797; 0.8794 0.8475 0.6272; 0.8720 0.8546 0.3789; 0.8803 0.8514 0.1310; 0.9110 0.5951 0.8210; 0.8141 0.5863 0.5674; 0.9335 0.5872 0.3154; 0.8131 0.5873 0.0700; 0.8751 0.3465 0.8765; 0.8821 0.3465 0.6231; 0.8704 0.3536 0.3761; 0.8813 0.3532 0.1252; 0.9337 0.0822 0.8052; 0.8112 0.0835 0.5672; 0.9338 0.0881 0.3185; 0.8163 0.0887 0.0702; 0.6227 0.8613 0.8707; 0.6295 0.8944 0.6247; 0.6182 0.8941 0.3729; 0.6313 0.9027 0.1251; 0.5679 0.6568 0.5758; 0.6857 0.6631 0.3174; 0.5705 0.6609 0.0622; 0.6229 0.3981 0.8730; 0.6308 0.3903 0.6233; 0.6185 0.3954 0.3732; 0.6321 0.3953 0.1260; 0.6806 0.1521 0.8265; 0.5624 0.1607 0.5664; 0.6844 0.1624 0.3195; 0.5618 0.1624 0.0656; 0.3656 0.8544 0.8732; 0.3769 0.8530 0.6208; 0.3691 0.8522 0.3739; 0.3845 0.8519 0.1205; 0.4436 0.5869 0.8150; 0.3181 0.5897 0.5698; 0.4350 0.5865 0.3148; 0.3170 0.5892 0.0674; 0.3724 0.3537 0.8761; 0.3812 0.3502 0.6249; 0.3709 0.3544 0.3766; 0.3802 0.3513 0.1251; 0.4379 0.0797 0.8077; 0.3126 0.0863 0.5648; 0.4345 0.0855 0.3126; 0.3185 0.0861 0.0623; 0.1172 0.8937 0.8732; 0.1295 0.8948 0.6255; 0.1182 0.8966 0.3743; 0.1341 0.8941 0.1269; 0.1838 0.6576 0.8194; 0.0634 0.6593 0.5706; 0.1852 0.6604 0.3212; 0.0615 0.6616 0.0663; 0.1183 0.3971 0.8728; 0.1323 0.3964 0.6251; 0.1184 0.3949 0.3732; 0.1314 0.4003 0.1245; 0.1884 0.1638 0.8191; 0.0640 0.1612 0.5652; 0.1887 0.1627 0.3161; 0.0669 0.1638 0.0693"}}, "notes_on_the_results": {"doubts": ["In every method the tetragonal cell has distorted with the cell's own period, and only 0% of the Hf and Zr that could have eight bonds keep them. That can halve its permittivity.", "In every method the monoclinic cell lies 38 to 44% of the way from the pure phase to the tetragonal phase, so its permittivity can be far from an undistorted one's."]}, "run_times": ["one phase's search with PET-MAD, and its r²SCAN+rVV10 relaxations in our DFT code, 3 runs (95 atoms): 795 to 1,087 s each on 4 vCPUs (AMD EPYC).", "one phase's search with PET-MAD, and its r²SCAN+rVV10 relaxations in our DFT code, 3 runs (95 atoms): 920 to 1,996 s each on 8 vCPUs (AMD EPYC).", "one phase's r²SCAN+rVV10 relaxations in our DFT code as a clamped film, with starts and steps from PET-MAD, 3 runs (95 atoms): 299 to 837 s each on 8 vCPUs (AMD EPYC 9755, Intel Xeon).", "r²SCAN+rVV10 relaxations and responses to fields and strains, for 3 phases, in our DFT code (95 atoms): 8,408 s on 8 vCPUs (AMD EPYC).", "the phases relaxed again in r²SCAN, in our DFT code, with steps from PET-MAD (95 atoms): 519 s on 8 vCPUs (Intel Xeon).", "r²SCAN relaxations and responses to fields and strains, for 3 phases, in our DFT code (95 atoms): 2,794 s on 16 vCPUs (Intel Xeon).", "the phases relaxed again in PBEsol, in our DFT code, with steps from PET-MAD (95 atoms): 254 s on 8 vCPUs (Intel Xeon).", "PBEsol relaxations and responses to fields and strains, for 3 phases, in our DFT code (95 atoms): 2,566 s on 16 vCPUs (Intel Xeon).", "the phases relaxed again in LDA, in our DFT code, with steps from PET-MAD (95 atoms): 528 s on 8 vCPUs (AMD EPYC).", "LDA relaxations and responses to fields and strains, for 2 phases, in our DFT code (95 atoms): 1,539 s on 16 vCPUs (AMD EPYC).", "HSE06 single points in our DFT code, with a search for lower electronic states (95 atoms): 1,202 s on 16 vCPUs (Intel Xeon)."]}